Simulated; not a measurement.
{"formula": "TaMnFeAl", "space_group": "F-43m", "property": "magnetic ground state among collinear orders", "method": {"name": "r²SCAN", "program": "dft", "known_error": "On metals of V to Ni other than oxides and halides in our tests, it told rightly whether a magnet has a net moment or is an antiferromagnet in 82 of 96, made strong magnets' net moments 14% too large on average, and gave moments to 13 of 22 that have no magnetic order. Its competing phases and elements may have used any of our builds. Put on one zero, their energies agreed within 0.13 meV per atom in nine of ten, but about one magnetic run in fifty ended in another state."}, "notes": ["The moments are spins alone, and a site's is that within a sphere whose radius is about 0.4 of its atom's shortest bond.", "The values with spin–orbit coupling rest on a further run, with no atom moved and the spins started along c. All the others leave it out.", "The polarisation is averaged over about 0.1 eV.", "Moments that are too large can reverse the polarisation's sign, as they do in iron.", "r²SCAN puts the magnetic metals Cr, Fe and Co too low in energy beside many of their compounds, so one that has been made can seem unstable, most of all where that element is among its competing phases.", "In our tests r²SCAN made most magnetic metals' net moments too large, a few by over half. A weak moment can be several times too large, and even a large one may not be real."], "caution": "Some of these results are doubtful; see the notes after them.", "structure": {"cell": {"a": 6.119}, "sites": [["Ta", "4a", 0, 0, 0], ["Mn", "4c", 0.25, 0.25, 0.25], ["Fe", "4d", 0.75, 0.75, 0.75], ["Al", "4b", 0.5, 0.5, 0.5]], "relaxed_in": "r²SCAN", "starting_structure": "a calculated one from the Open Quantum Materials Database"}, "values": {"magnetic_order": "ferrimagnetic", "kind_of_order_is_decided_in_this_method": true, "net_moment_μB_per_formula_unit": 4.91, "magnetisation_T": 1.0, "site_moments_μB": {"Ta": -0.57, "Mn": 3.32, "Fe": 2.54, "Al": -0.04}, "spin_polarisation_at_fermi_level_percent": 17, "with_spin_orbit": {"sizes_of_spin_moments_μB": {"Ta": 0.56, "Mn": 3.31, "Fe": 2.53}, "net_spin_moment_μB_per_formula_unit": 4.89}, "without_it_on_the_same_k_points": {"sizes_of_spin_moments_μB": {"Ta": 0.57, "Mn": 3.32, "Fe": 2.54}, "net_spin_moment_μB_per_formula_unit": 4.9}, "list_of_orders": [{"order": "parallel spins on Mn and Fe with Ta opposed", "energy_meV_per_magnetic_atom": 0}, {"order": "spins opposed in 1/4 of the Fe–Mn pairs at 3.06 Å and none of the Mn–Mn pairs at 4.33 Å", "energy_meV_per_magnetic_atom": 45}, {"order": "spins opposed in 1/6 of the Fe–Mn pairs at 3.06 Å and 1/3 of the Mn–Mn pairs at 4.33 Å", "energy_meV_per_magnetic_atom": 48}]}, "ground_state": {"method": "r²SCAN", "program": "dft", "energy_above_hull_meV_per_atom": 74}, "notes_on_the_results": {"notes": ["By their coarse meshes of k-points, the list's energies can be several meV off.", "This is the lowest state found from ten collinear starts. The list's distances and energies, per Mn or Fe atom, are from rougher runs with fewer k-points, on the structure relaxed from parallel spins. With the two compared states relaxed and with the full k-points, the best other state of short period whose large spins aren't parallel (spins opposed in 1/3 of the Fe–Mn pairs at 3.06 Å and 2/3 of Mn–Mn at 4.33 Å) lies 54 meV per Mn or Fe atom higher. An order that turns over less often, as with two layers up and two down, or unevenly, as with one spin in four, lies closer to parallel spins, at +36 meV per Mn or Fe atom with the full k-points, but isn't counted as the best other state. At least one more order whose period is longer than the shortest in its direction lies closer too, and isn't counted either. The list leaves out further states, from +64 up."]}}